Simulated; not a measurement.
{"formula": "MnSe", "space_group": "P6_3/mmc", "property": "dielectric response", "method": {"name": "r²SCAN finite displacements for the vibrations and the Born charges, by forces and Berry phases, and HSE06 perturbation theory for the electronic permittivity, at 0 K, in its magnetic order", "program": "dft", "known_error": "In our tests of this method on magnetic insulators in which HSE06 gave a value, most of them with a U, the electronic permittivity was typically 5% from the measured one (12 crystals, whose mean errors reached 10%), and the static one typically 7% (15, many measured at room temperature, whose mean errors reached 21%)."}, "notes": ["Perturbation theory here doesn't take r²SCAN with spin, so the electronic permittivity is HSE06's, on the same structure.", "The indices and the reflectance, at normal incidence, hold well below the gap and above the vibrations, and the polarisability is by Clausius and Mossotti's relation. A single permittivity is a mean over directions, and the single index and the reflectance follow from the mean electronic permittivity. The principal indices are listed lowest first, and the birefringence is their spread.", "Tensors have x along a and y in the plane of a and b, and a Born tensor is that of the atom at its site's listed position, with a row for each direction of the field.", "The listed frequencies are harmonic, at Γ and transverse, with each degenerate set given once. Stability away from Γ wasn't calculated.", "The remaining notes are on the crystal's structure and ground state.", "A real form can lie above another if it is made at high pressure or temperature. DFT can also misrank two forms, as r²SCAN puts rutile above anatase, and hcp Co above bcc.", "The competing phase MnSe in space group F-43m has its ions in tetrahedra, and isn't the usual form, which is rock salt.", "r²SCAN can choose the wrong magnetic order, or give one to a crystal that really has none."], "caution": "Some of these results are doubtful; see the notes after them.", "values": {"static_permittivity": 21.7, "electronic_permittivity": 8.47, "ionic_permittivity": 13.2, "refractive_index": 2.91, "principal_refractive_indices": [2.9, 2.9, 2.928], "birefringence": 0.028, "reflectance_below_the_gap": 0.239, "electronic_polarisability_Å3_per_formula_unit": 6.72, "static_permittivity_tensor": [[23.0, 0, 0], [0, 23.0, 0], [0, 0, 19.1]], "electronic_permittivity_tensor": [[8.41, 0, 0], [0, 8.41, 0], [0, 0, 8.58]], "born_charges_e": [{"site": "Mn", "mean": 2.72, "tensor": [[2.79, 0, 0], [0, 2.79, 0], [0, 0, 2.6]]}, {"site": "Se", "mean": -2.72, "tensor": [[-2.79, 0, 0], [0, -2.79, 0], [0, 0, -2.6]]}], "infrared_active_frequencies_cm-1": [143, 157], "permittivity_that_each_adds": [9.73, 3.52], "other_optical_frequencies_cm-1": [92, 125, 179, 217], "highest_polar_longitudinal_frequency_cm-1": 237}, "measured": ["Measured on MnSe (α, Fm-3m): electronic permittivity 8 (between 0.1 and 1.0 eV, infrared reflectivity dispersion analysis).", "Measured on MnSe (Fm-3m): refractive index 2.83 (long-wavelength limit, n infinity).", "Measured on MnSe (Fm-3m): refractive index 3.12 (at 589 nm).", "Measured on MnSe (α, Fm-3m): static permittivity 22.6 (infrared reflectivity dispersion analysis)."], "structure": {"cell": {"a": 3.812, "c": 6.272}, "sites": [["Mn", "2a", 0, 0, 0], ["Se", "2c", "1/3", "2/3", 0.25]], "relaxed_in": "r²SCAN", "starting_structure": "a calculated one from the Materials Project"}, "ground_state": {"method": "r²SCAN", "program": "dft", "energy_above_hull_meV_per_atom": 14, "magnetic_order": "antiferromagnetic"}, "notes_on_the_results": {"notes": ["Of the 13.2 that the ions add to the mean permittivity, 9.73 comes from the vibration at 143 cm⁻¹ (kinetic energy 59% Mn and 41% Se) and 3.52 from that at 157 cm⁻¹ (59% Mn and 41% Se). The polar vibrations' mean frequency, weighted by what each adds and taken over inverse squares, is 146 cm⁻¹.", "The lowest optical vibration's kinetic energy is 100% Mn, and the highest one's 100% Mn.", "Where the gap without exact exchange is narrow or closed, as it is here, HSE06's electronic permittivity can be far off.", "Whether it has a gap depends on its magnetic state, since it is a metal in at least one other that was tried.", "The structure's symmetry forbids piezoelectricity.", "For comparison, the crystal was relaxed again and calculated wholly in PBEsol, with a U of 3.9 eV on Mn. Its volume there is 2.0% larger. Its gap on the k-mesh is then 1.69 eV. That gives a mean electronic permittivity of 9.45 and a static one of 20.7, with the lowest vibration at 99 cm⁻¹. That relaxation, and any run in PBEsol with phonons or Berry phases, count in this record's times, but not in its values.", "The remaining notes are on the crystal's structure and ground state.", "The crystal lies 14 meV per atom above another structure of this formula, a measured one (COD 1010117) in space group F-43m.", "Without a U, the gap in r²SCAN of a compound with moments on an open d shell can be several times too narrow."]}, "run_times": {"this_property": ["r²SCAN finite-difference Γ-point phonons with their ground state (4 atoms, 245 k-points, spin-polarised): 16 s on 16 vCPUs (AMD EPYC).", "r²SCAN single point with Berry-phase polarisation, 4 runs (4 atoms, 320 k-points, spin-polarised): 8 to 29 s each on 4 vCPUs (AMD EPYC), summing to 66 s.", "HSE06 single point (4 atoms, 75 k-points, spin-polarised): 27 s on 16 vCPUs (Intel Xeon).", "HSE06 DFPT permittivity and Born charges with their ground state (4 atoms, 75 k-points, 600-point k-mesh for the field's response in a reduced basis, 864-point k-mesh for the sum of the electric susceptibility, 32-point k-mesh for the exact exchange in that response, spin-polarised): 5.8 min on 16 vCPUs (AMD EPYC).", "PBEsol+U single point, 2 runs (4 atoms, spin-polarised): 5 s (144 k-points) and 7 s (600 k-points) on 4 vCPUs (AMD EPYC).", "PBEsol+U relaxation (4 atoms, 144 k-points, spin-polarised, 5 steps): 9 s on 4 vCPUs (AMD EPYC).", "PBEsol+U single point with band energies, 4 runs (4 atoms, 600 k-points, spin-polarised): from 7 s (bands at 5 k-points) to 10 s (bands at 75 k-points) on 4 vCPUs (AMD EPYC), summing to 35 s.", "PBEsol+U DFPT Γ-point phonons, permittivity and Born charges with their ground state (4 atoms, 245 k-points, 847-point k-mesh for the density and further k-points of its own for the field's response, spin-polarised): 38 s on 16 vCPUs (Intel Xeon).", "Together these used 2.0 vCPU-hours."]}}